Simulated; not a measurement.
{"formula": "Pd3PtCu3", "space_group": "R-3", "property": "electric field gradients and quadrupole couplings", "method": {"name": "r²SCAN", "program": "our DFT code", "known_error": "These runs use's own PAW data, which differ from the ground state's."}, "notes": ["The gradients are for atoms at rest. Vzz is the tensor's principal value of largest size. A coupling is the size of eQVzz/h, for the isotope's tabulated quadrupole moment Q (Stone, IAEA, INDC(NDS)-0833, 2021).", "Spin–orbit coupling is left out, which can move the gradients at and beside Pt. In our tests it moved some heavy elements' by next to nothing, and Bi's in Bi₂Se₃ by over half.", "We haven't compared a gradient at Pt with measurement, so the known error doesn't cover it."], "caution": "Some of these results are doubtful; see the notes after them.", "structure": {"cell": {"a": 7.086, "c": 13.135}, "sites": [["Pd", "18f", 0.0379, 0.2405, 0.4151], ["Pt", "6c", 0, 0, 0.2414], ["Cu", "18f", 0.048, 0.2344, 0.9179]], "relaxed_in": "r²SCAN", "starting_structure": "a calculated one from the Alexandria database"}, "values": {"sites": {"Pd": {"Vzz_1e21_V_per_m2": 0.58, "asymmetry": 0.41, "isotope": "105Pd", "quadrupole_coupling_size_MHz": 9.24, "highest_NQR_line_MHz": 2.69}, "Pt": {"Vzz_1e21_V_per_m2": -1.87, "asymmetry": 0.0, "Vzz_axis": "along c"}, "Cu": {"Vzz_1e21_V_per_m2": 1.5, "asymmetry": 0.43, "isotope": "63Cu", "quadrupole_coupling_size_MHz": 7.96, "highest_NQR_line_MHz": 4.1}}}, "ground_state": {"method": "r²SCAN", "program": "our DFT code", "energy_above_hull_meV_per_atom": 31, "magnetic_order": "none"}, "notes_on_the_results": {"notes": ["By Löwdin's projections in our DFT code, Pt's d orbitals hold 9.14 electrons, and dxy + dx²−y² − (dxz + dyz)/2 − dz² is −0.02, with z along the axis of Vzz. These counts move charge from anions to cations, so they compare only between sites with like neighbours, and to about 0.03 electron. A positive imbalance makes Vzz more positive, but uneven p orbitals, which aren't counted, often outweigh it.", "The gradient at Pd and Pt is what is left of large parts that cancel. In our repeats of gradients over 0.3 × 10²¹ V/m² that passed our other checks, our DFT code's and VASP's sizes differed by over a quarter at 3 of 36 sites of Pd.", "At Pd and Cu, a coarser mesh of k-points may change the gradient by up to a quarter, or by 0.04 × 10²¹ V/m² where it is small."]}, "run_times": {"this_property": ["Our DFT code, r²SCAN single point with electric field gradients (14 atoms, 11×11×11 k-mesh): 99 s on 16 vCPUs (Intel Xeon).", "Our DFT code, r²SCAN single point with electric field gradients on a coarser k-mesh as a check (14 atoms, 484 k-points): 63 s on 4 vCPUs (Intel Xeon).", "Our DFT code, r²SCAN single point (14 atoms, 484 k-points): 15 s on 16 vCPUs (AMD EPYC).", "Together these used 35 vCPU-minutes."]}}